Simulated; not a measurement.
{"formula": "La3Al", "space_group": "P6_3/mmc", "property": "vacancy", "of": {"defect": "La vacancy", "charge": 0}, "method": {"name": "r²SCAN supercell, relaxed in a fixed cell", "program": "dft", "known_error": "In 25 pure metals the vacancy's energy was 0.3 eV from the measured one on average and up to 1.1 eV off; no alloy or metallic compound was checked, and of magnetic compounds only two oxides, whose O vacancies were 0.3 and 0.9 eV too high."}, "notes": ["It is in a supercell of 48 atoms that repeats every 10.9 Å.", "Its cell was run without spin, so no moment was looked for.", "In the compound the chemical potential of La is at most its element's, and wherever it is lower, the vacancy costs less by as much."], "caution": "Some of these results are doubtful; see the notes after them.", "structure": {"cell": {"a": 7.251, "c": 5.438}, "sites": [["La", "6h", 0.8175, 0.635, 0.25], ["Al", "2c", "1/3", "2/3", 0.25]], "relaxed_in": "r²SCAN", "starting_structure": "a calculated one from the Materials Project"}, "values": {"formation_energy_with_its_atom_put_in_its_element_eV": 0.74, "the_same_with_no_atom_moved_eV": 1.49, "element_as": "double hcp La (space group P6_3/mmc)", "change_of_net_moment_muB": null}, "ground_state": {"method": "r²SCAN", "program": "dft", "energy_above_hull_meV_per_atom": 0, "magnetic_order": "none"}, "notes_on_the_results": {"notes": ["Relaxing moves the nearest atoms: 6 La by 0.38 Å inwards on average; 4 Al by 0.13 Å outwards. The distances that shorten by 0.4 Å or more, to under 3.6 Å, are 2 La–La from 3.97 to 3.42 Å.", "One La lies 9.1 Å away, about as far as the supercell reaches, yet its bond to one La, which is 8.3 Å from the defect, goes from 3.28 to 3.17 Å. So the distortion may be that of the defect and its copies together, and a lone one's may differ. A learned potential (PET-OMat) gave DFT its first guess, and found no other low minimum by pushing the atoms around this vacancy. From the undistorted crystal, DFT reached the same energy.", "The remaining notes are on the crystal's structure and ground state.", "Learned potentials relaxed some other structures of this formula and put them higher, and DFT didn't calculate them, so one may still be lower."]}, "run_times": {"this_property": ["The learned potential PET-OMat, relaxations of a supercell with a vacancy (47 atoms, 1 defect position): 31 s on 16 vCPUs (AMD EPYC).", "r²SCAN relaxation in a fixed cell, 3 runs (3×3×3 k-mesh): from 55 s (48 atoms, 5 steps) to 3.3 min (47 atoms, 9 steps) on 16 vCPUs, summing to 6.3 min.", "r²SCAN single point, 2 runs (8 atoms): 5 s (162 k-points) and 13 s (900 k-points) on 4 vCPUs (AMD EPYC).", "r²SCAN single point, 3 runs: from 65 s (47 atoms, 3×3×3 k-mesh) to 5.4 min (47 atoms, 150 k-points) on 16 vCPUs, summing to 9.8 min.", "Together these used 4.5 vCPU-hours.", "Its runs, timed or not, include those on the perfect crystal, but not any shared ones behind its element's energy."]}}